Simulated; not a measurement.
{"formula": "Zr2Ni2InSb", "space_group": "I-42d", "property": "orbital make-up of the electronic states", "method": {"name": "r²SCAN, with Löwdin's projections of the states", "program": "our DFT code", "known_error": "In our tests on 61 crystals, our DFT code and VASP agreed within 0.05 eV on a centre and 1 point on a share nine times in ten, but another choice of orbitals often changes a share by 10 to 60% of itself, and typically moves a centre by 0.1 eV, or by 0.3 for an early metal's d and 0.7 for a metal's p."}, "notes": ["Our DFT code projects the states on free atoms' orbitals, made orthogonal by Löwdin's method, and our own script averages over energy, so counts and shares are approximate.", "A shell's centre is the mean energy of the middle 80% of its filled states, over all its element's atoms, and its marks are the means around their 10% and 90% points. Its count includes its share of the bonds, so a formally empty shell has one too.", "Energies are from the valence-band top, and states are counted down to −12 eV, or −17 for Zr 4d, In 5s, In 5p, Sb 5s and Sb 5p. A shell may have gaps between its marks, so its centre is a mean and needn't be a level. Weight in a distant band can pull a mark far out, and the centre too.", "The shares of the highest filled and the lowest empty state are means over any states that are degenerate with them. Those within 0.3 eV can differ, since a flatter band nearby can outweigh that state.", "The rest of the states lies in shells that aren't named, such as most elements' outer s, or in no orbital, as between the atoms. Most metals' empty p shells aren't projected on, so their neighbours' counts and shares take in part of that weight.", "These states are calculated without spin–orbit coupling, which would split In 5p and Sb 5p.", "The remaining notes are on the crystal's structure and ground state.", "In an intermetallic compound, boride, carbide or silicide of a transition metal, the gap in r²SCAN can be too wide as well as too narrow."], "values": {"filled_shells": {"Zr 4d": {"electrons_per_atom": 3.1, "centre_eV": -1.89, "lower_mark_eV": -5.1, "upper_mark_eV": -0.3}, "Ni 3d": {"electrons_per_atom": 8.8, "centre_eV": -1.93, "lower_mark_eV": -3.0, "upper_mark_eV": -1.1}, "In 5s": {"electrons_per_atom": 1.2, "centre_eV": -5.75, "lower_mark_eV": -6.8, "upper_mark_eV": -2.9}, "In 5p": {"electrons_per_atom": 2.6, "centre_eV": -1.77, "lower_mark_eV": -4.5, "upper_mark_eV": -0.3}, "Sb 5s": {"electrons_per_atom": 1.5, "centre_eV": -10.07, "lower_mark_eV": -10.6, "upper_mark_eV": -6.8}, "Sb 5p": {"electrons_per_atom": 3.7, "centre_eV": -3.42, "lower_mark_eV": -5.0, "upper_mark_eV": -0.9}}, "shares_within_0.3_eV_of_the_valence_band_top_percent": {"Zr 4d": 56, "In 5p": 24, "Ni 3d": 11, "Sb 5p": 3, "the rest": 7}, "shares_within_0.3_eV_of_the_conduction_band_bottom_percent": {"Zr 4d": 45, "Ni 3d": 35, "In 5p": 11, "Sb 5p": 6, "the rest": 3}, "shares_of_the_highest_filled_state_percent": {"Zr 4d": 81, "In 5p": 6, "Ni 3d": 4, "Sb 5p": 1, "the rest": 7}, "shares_of_the_lowest_empty_state_percent": {"Ni 3d": 41, "Zr 4d": 40, "In 5p": 12, "Sb 5p": 5, "the rest": 2}}, "structure": {"cell": {"a": 6.107, "c": 12.239}, "sites": [["Zr", "8c", 0, 0, 0.2459], ["Ni", "8d", 0.2598, 0.25, 0.125], ["In", "4a", 0, 0, 0], ["Sb", "4b", 0, 0, 0.5]], "relaxed_in": "r²SCAN", "starting_structure": "a calculated one from the Open Quantum Materials Database"}, "ground_state": {"method": "r²SCAN", "program": "our DFT code", "energy_above_hull_meV_per_atom": 0, "magnetic_order": "none"}, "run_times": {"this_property": ["Our DFT code, r²SCAN single point with density of states (12 atoms, 6×6×6 k-mesh, 10×10×10 k-mesh for the density of states): 30 s on 16 vCPUs (AMD EPYC)."]}}